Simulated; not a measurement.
{"formula": "Mg4CdS5", "space_group": "P3m1", "property": "relaxed structure and formation energy", "method": {"name": "r²SCAN", "program": "dft", "known_error": "On compounds other than oxides and halides in our tests, it missed measured formation enthalpies by 0.06 eV per atom and volumes by 1.6% on average. Its competing phases and elements may have used any of our builds. Put on one zero, their energies agreed within 0.13 meV per atom in nine of ten, but about one magnetic run in fifty ended in another state."}, "notes": ["A learned potential took the relaxation's first steps, and DFT finished it. No distortion of lower symmetry was looked for, except any that an order of spins or orbitals brings, so the crystal may be unstable against one.", "The hull is built from a list of measured and predicted phases of these elements, in the same method. Most of those were relaxed by a learned potential and then loosely by DFT, which in a few left the potential's cell as it was.", "A label such as Mg1 counts that element's sites, in the structure's order.", "The formation energy is relative to hcp Mg, hcp Cd and orthorhombic S₈.", "Our list of phases has no other structure of this formula, so none was compared.", "The gap in r²SCAN is typically 20 to 30% too narrow, by our tests."], "values": {"formation_energy_eV_per_atom": -1.482, "energy_above_hull_meV_per_atom": 21, "cohesive_energy_eV_per_atom": 3.75, "band_gap_eV": 2.7, "gap_is_direct": true, "least_direct_gap_eV": 2.7, "density_g_per_cm3": 2.65, "volume_Å3_per_atom": 23.22, "magnetic_order": "none", "dimensions_of_bonding": 3, "is_polar": true, "nearest_neighbours_Å": {"Mg–S": 2.45, "Cd–S": 2.52}, "neighbours": {"Mg1, Mg2, Mg3, Mg4, Mg5, Mg6, Mg7 and Mg8": "4 S at 2.45 to 2.46 Å [MgS₄ tetrahedron]", "Cd1 and Cd2": "4 S at 2.52 to 2.55 Å [CdS₄ tetrahedron]", "S1, S2, S3, S6, S7 and S8": "4 Mg at 2.45 to 2.46 Å", "S4 and S5": "1 Mg at 2.46 Å and 3 Cd at 2.52 Å", "S9 and S10": "3 Mg at 2.46 Å and 1 Cd at 2.55 Å"}, "shortest_distances_of_other_pairs_Å": {"Mg–Mg": 3.97}, "lowest_mixture_of_other_formulas": [{"formula": "MgS", "space_group": "Fm-3m", "share_of_atoms": 0.8, "formation_energy_eV_per_atom": -1.677, "structure_is_from": "the Materials Project"}, {"formula": "CdS", "space_group": "P6_3mc", "share_of_atoms": 0.2, "formation_energy_eV_per_atom": -0.81, "structure_is_from": "the Materials Project"}], "energy_above_that_mixture_meV_per_atom": 21}, "structure": {"cell": {"a": 4.055, "c": 32.621}, "sites": [["Mg", "1a", 0, 0, 0], ["Mg", "1a", 0, 0, 0.1967], ["Mg", "1a", 0, 0, 0.3936], ["Mg", "1a", 0, 0, 0.5905], ["Mg", "1a", 0, 0, 0.7954], ["Mg", "1b", "1/3", "2/3", 0.0983], ["Mg", "1b", "1/3", "2/3", 0.2952], ["Mg", "1b", "1/3", "2/3", 0.4921], ["Cd", "1b", "1/3", "2/3", 0.6916], ["Cd", "1b", "1/3", "2/3", 0.8963], ["S", "1a", 0, 0, 0.1215], ["S", "1a", 0, 0, 0.3184], ["S", "1a", 0, 0, 0.5153], ["S", "1a", 0, 0, 0.72], ["S", "1a", 0, 0, 0.9246], ["S", "1b", "1/3", "2/3", 0.023], ["S", "1b", "1/3", "2/3", 0.2199], ["S", "1b", "1/3", "2/3", 0.4168], ["S", "1b", "1/3", "2/3", 0.6134], ["S", "1b", "1/3", "2/3", 0.8181]], "relaxed_in": "r²SCAN", "before_relaxation": {"source": "a calculated one from the Alexandria database", "space_group": "P3m1", "cell": {"a": 4.082, "c": 32.802}, "sites": [["Mg", "1a", 0, 0, 0], ["Mg", "1a", 0, 0, 0.1965], ["Mg", "1a", 0, 0, 0.3928], ["Mg", "1a", 0, 0, 0.5894], ["Mg", "1a", 0, 0, 0.7945], ["Mg", "1b", "1/3", "2/3", 0.0981], ["Mg", "1b", "1/3", "2/3", 0.2945], ["Mg", "1b", "1/3", "2/3", 0.491], ["Cd", "1b", "1/3", "2/3", 0.6905], ["Cd", "1b", "1/3", "2/3", 0.8957], ["S", "1a", 0, 0, 0.1212], ["S", "1a", 0, 0, 0.3175], ["S", "1a", 0, 0, 0.514], ["S", "1a", 0, 0, 0.7191], ["S", "1a", 0, 0, 0.9245], ["S", "1b", "1/3", "2/3", 0.0229], ["S", "1b", "1/3", "2/3", 0.2193], ["S", "1b", "1/3", "2/3", 0.4158], ["S", "1b", "1/3", "2/3", 0.6121], ["S", "1b", "1/3", "2/3", 0.8173]]}}, "notes_on_the_results": {"notes": ["Through its 4 S, each Mg shares corners with 6 to 12 Mg (Mg–S–Mg 108 to 111°) and 0 to 6 Cd. Through its 4 S, each Cd shares corners with 6 Mg and 6 Cd (Cd–S–Cd 107°).", "The relaxed crystal is itself among the listed phases, one from Alexandria.", "No moments survive from a start with parallel spins.", "The band gap is direct, at Γ."]}, "run_times": {"relaxation_and_ground_state": ["The learned potential PET-MAD, first guess at the structure, which DFT may not use (20 atoms): 19 s on 4 vCPUs (AMD EPYC).", "r²SCAN single point (20 atoms, 36 k-points, spin-polarised): 12 s on 4 vCPUs (AMD EPYC).", "r²SCAN single point (20 atoms, 144 k-points): 9 s on 16 vCPUs (AMD EPYC).", "r²SCAN relaxation (20 atoms, 36 k-points, 4 steps): 8 s on 16 vCPUs (AMD EPYC).", "r²SCAN single point with band energies (20 atoms, 36 k-points, bands at 26 k-points): 9 s on 16 vCPUs (AMD EPYC).", "r²SCAN single point with band energies (20 atoms, 36 k-points, bands at 6 k-points): 11 s on 4 vCPUs (AMD EPYC).", "Together these used 9.7 vCPU-minutes."]}}